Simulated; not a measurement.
{"formula": "Ba6P2I3Cl", "space_group": "C2/m", "property": "electric field gradients and quadrupole couplings", "method": {"name": "r²SCAN+rVV10", "program": "dft", "known_error": "In our tests on 74 crystals, 83 quadrupole couplings of various elements lay typically 10% from the measured ones, and within 25% four times in five, though small ones can be far off."}, "notes": ["The gradients are for atoms at rest. Vzz is the tensor's principal value of largest size. A coupling is the size of eQVzz/h, for the isotope's tabulated quadrupole moment Q (Stone, IAEA, INDC(NDS)-0833, 2021). A site's number counts its element's sites in the structure's order.", "Spin–orbit coupling is left out, which can move the gradients at and beside I. In our tests it moved some heavy elements' by next to nothing, and Bi's in Bi₂Se₃ by over half.", "At Ba1, Ba2, P, I1 and I2, a coarser mesh of k-points may change the gradient by up to a quarter, or by 0.04 × 10²¹ V/m² where it is small."], "structure": {"cell": {"a": 8.089, "b": 13.985, "c": 8.533, "beta": 108.27}, "sites": [["Ba", "4i", 0.2249, 0, 0.2091], ["Ba", "8j", 0.2431, 0.3275, 0.2117], ["P", "4g", 0, 0.1671, 0], ["I", "2c", 0, 0, 0.5], ["I", "4h", 0, 0.3366, 0.5], ["Cl", "2b", 0, 0.5, 0]], "relaxed_in": "r²SCAN+rVV10", "starting_structure": "a calculated one from the Alexandria database"}, "values": {"sites": {"Ba1": {"Vzz_1e21_V_per_m2": 8.85, "asymmetry": 0.41, "isotope": "137Ba", "quadrupole_coupling_size_MHz": 50.5, "highest_NQR_line_MHz": 25.9}, "Ba2": {"Vzz_1e21_V_per_m2": 9.09, "asymmetry": 0.39, "isotope": "137Ba", "quadrupole_coupling_size_MHz": 51.9, "highest_NQR_line_MHz": 26.6}, "P": {"Vzz_1e21_V_per_m2": 0.64, "asymmetry": 0.02}, "I1": {"Vzz_1e21_V_per_m2": 2.89, "asymmetry": 0.23, "isotope": "127I", "quadrupole_coupling_size_MHz": 48.1, "highest_NQR_line_MHz": 14.3}, "I2": {"Vzz_1e21_V_per_m2": 2.39, "asymmetry": 0.26, "isotope": "127I", "quadrupole_coupling_size_MHz": 39.7, "highest_NQR_line_MHz": 11.7}, "Cl": {"Vzz_1e21_V_per_m2": 0.33, "asymmetry": 0.14, "Vzz_axis": "at 67° to its shortest bond (to Ba)", "isotope": "35Cl", "quadrupole_coupling_size_MHz": 0.643, "highest_NQR_line_MHz": 0.323}}}, "ground_state": {"method": "r²SCAN+rVV10", "program": "dft", "energy_above_hull_meV_per_atom": 0, "magnetic_order": "none"}, "notes_on_the_results": {"notes": ["By Löwdin's projections, Cl's p orbital along the axis of Vzz holds 1.82 electrons, and the two across it 1.81 each on average. These counts move charge from anions to cations, so they compare only between sites with like neighbours, and to about 0.03 electron. In our tests an imbalance of under 0.2 electron followed the gradient poorly."]}, "run_times": {"this_property": ["r²SCAN+rVV10 single point with electric field gradients, 2 runs (12 atoms): 21 s (192 k-points) and 49 s (448 k-points) on 16 vCPUs (Intel Xeon).", "r²SCAN+rVV10 single point (12 atoms, 200 k-points): 55 s on 16 vCPUs (Intel Xeon).", "Together these used 33 vCPU-minutes."]}}